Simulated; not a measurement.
{"formula": "Rb2K3TlBr6", "space_group": "C2/m", "property": "spin–orbit splittings at the band edges", "method": {"name": "r²SCAN with spin–orbit coupling", "program": "dft", "known_error": "In our tests on 11 semiconductors with no atom heavier than tellurium, r²SCAN's split-off energies were typically 5% under the measured ones (in Carrier and Wei, arXiv:cond-mat/0403409), while its gaps are usually too narrow, and its spin splittings have had only one test against measurement (Sakano et al., arXiv:1205.3005)."}, "notes": ["The bands, and so the gap, were made self-consistent with spin–orbit coupling, with no atom moved.", "The crystal has an inversion, which with time reversal keeps every level twofold, so no band's spins are split.", "The ground state's gap with the coupling is from another run, whose band edges were sought in another way.", "Coordinates of k are in the reciprocal axes of the conventional cell.", "The remaining notes are on the crystal's structure and ground state.", "Without spin–orbit coupling, the gap in r²SCAN+rVV10 of a halide of Tl or Pb is typically about 10% too narrow.", "With spin–orbit coupling a gap in r²SCAN+rVV10 is usually too narrow, so it needn't be nearer the real one than the gap without."], "structure": {"cell": {"a": 20.533, "b": 4.693, "c": 9.43, "beta": 103.7}, "sites": [["Rb", "4i", 0.3344, 0, 0.1692], ["K", "2a", 0, 0, 0], ["K", "4i", 0.3334, 0, 0.6663], ["Tl", "2c", 0, 0, 0.5], ["Br", "4i", 0.1639, 0, 0.0902], ["Br", "4i", 0.1675, 0, 0.574], ["Br", "4i", 0.4966, 0, 0.7517]], "relaxed_in": "r²SCAN+rVV10", "starting_structure": "a calculated one from the Alexandria database"}, "values": {"r²SCAN_gap_without_the_coupling_eV": 4.32, "r²SCAN_gap_with_the_coupling_eV": 3.99, "valence_top_at": "zone-boundary point k = (1, 0, −0.5)", "conduction_bottom_at": "zone-boundary point k = (1, 0, −0.5)", "valence_spin_splitting_meV": 0, "valence_spin_splitting_coefficient_α_eV_Å": 0, "conduction_spin_splitting_meV": 0, "conduction_spin_splitting_coefficient_α_eV_Å": 0}, "ground_state": {"method": "r²SCAN+rVV10", "program": "dft", "energy_above_hull_meV_per_atom": 9, "magnetic_order": "none"}, "notes_on_the_results": {"notes": ["Without the coupling, neither edge is a threefold level that lies clear of the other bands, so no split-off energy is given."]}, "run_times": {"this_property": ["r²SCAN single point, 2 runs (12 atoms): 8 s (24 k-points) and 20 s (96 k-points) on 4 vCPUs (Intel Xeon).", "r²SCAN single point with band energies, 2 runs (12 atoms, 24 k-points): 9 s (bands at 47 k-points) and 13 s (bands at 76 k-points) on 16 vCPUs (Intel Xeon).", "r²SCAN+SOC single point with band energies (12 atoms, 24 k-points, with a search for the band edges over many further k-points): 17 s on 16 vCPUs (Intel Xeon).", "Together these used 12 vCPU-minutes."]}}